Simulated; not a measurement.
{"formula": "CuIn3P2Te2", "space_group": "P-4m2", "property": "point defect", "of": {"defect": "interstitial H"}, "method": {"name": "HSE06 supercell at one k-point, with the atoms held where r²SCAN+rVV10 left them after a search in PBEsol, and corrected for its size", "program": "VASP 6.6.1, with our DFT code for the band gap and the permittivities, our DFT code for the step to the valence-band top, and pydefect 0.10.1 for the correction", "known_error": "Hydrogen's levels were 0.09 eV from measured ones on average in eight semiconductors. Any check of this hybrid's levels against measurement, here or in the notes, used r²SCAN's step from the supercell's highest filled level to the valence-band top. None was repeated with the hybrid's own step, which is used here. That step is calculated in our DFT code, and is taken to be the same in VASP."}, "notes": ["Charges from +1 to −1 were calculated, in a supercell of 48 atoms whose images lie 9.5 Å apart. There, at one mean-value k-point, away from Γ, VASP relaxed twelve defect structures with PBEsol, and then, with r²SCAN+rVV10, the best at each charge that the defect held. A relaxation stops, often at its first step in the second functional, once it is predicted to gain under 4 meV more in the first or 8 meV in the second, and that gain is counted. One that runs out of steps may have up to 50 meV left. The size correction (after Kumagai and Oba) uses a static permittivity of 12.0 to 12.2 by axis, from our DFT code's perturbation theory with r²SCAN. That functional gives this crystal a direct gap of only 0.32 eV, so the permittivity is a rough one, from a coarse k-mesh that avoids the points of high symmetry.", "Only its likeliest places were calculated, so a lower one may have been missed. Only the nearest neighbours are listed, so longer bonds may be left out.", "The remaining notes are on the crystal's structure and ground state.", "The ground state's two gaps alone don't show whether spin–orbit coupling has inverted the bands.", "r²SCAN+rVV10 puts Cu's and Ag's filled d levels too high, so such a compound's gap is typically 0.6 to 1.1 eV too narrow, and can close.", "With spin–orbit coupling a gap in r²SCAN+rVV10 is usually too narrow, unless the bands are inverted, so it needn't be nearer the real one than the gap without."], "values": {"host_band_gap_eV": 0.8, "stable_charges": [1, -1], "transition_levels": [{"charges": "+1/-1", "above_valence_band_eV": 0.51, "below_conduction_band_eV": 0.29}]}, "structure": {"cell": {"a": 4.262, "c": 12.137}, "sites": [["Cu", "1a", 0, 0, 0], ["In", "1d", 0, 0, 0.5], ["In", "2f", 0.5, 0.5, 0.2639], ["P", "2g", 0, 0.5, 0.3817], ["Te", "2g", 0, 0.5, 0.8845]], "relaxed_in": "r²SCAN+rVV10", "starting_structure": "a calculated one, made by putting other elements into a structure from the Materials Project or the Crystallography Open Database and relaxing it with the learned potential PET-OMat"}, "ground_state": {"method": "r²SCAN+rVV10", "program": "our DFT code", "energy_above_hull_meV_per_atom": 12, "magnetic_order": "none"}, "notes_on_the_results": {"notes": ["VASP then ran HSE06 on two of the defect's structures and on the perfect cell, with the atoms held. Those are the states that were stable in r²SCAN or might become so, and the hybrid hasn't tested any other charge. The valence-band top is the perfect cell's highest level, moved by HSE06's own step from its k-point to the true top, and the gap of 0.8 eV is HSE06's by our DFT code. These values leave out spin–orbit coupling, which narrows the ground state's gap by 0.12 eV. The step from the perfect cell's highest filled level to the valence-band top is 0.20 eV, by two HSE06 runs in our DFT code on r²SCAN+rVV10's structures: the perfect supercell at its one k-point, and the crystal's own cell on a k-mesh. Having only one k-point shifts that level, usually downwards through the exact exchange, and counting the step from it cancels that error.", "As the Fermi level rises through the gap, the defect's charge goes from +1 to −1. (+1/−1) lies 0.51 eV above the valence-band top and 0.29 eV below the conduction-band bottom. It takes more than one electron at once (negative U), and there the charge 0 lies 0.29 eV higher by a hydrogen-like estimate.", "Counting from the valence-band top, the study from r²SCAN+rVV10's energies, in the same gap, has (+1/−1) at 0.51 eV.", "At a charge of +1, it has 1 Cu at 1.56 Å. At a charge of −1, it has 2 In at 2.08 to 2.16 Å."]}, "run_times": {"this_property": ["Our DFT code, r²SCAN single point, 2 runs (8 atoms): 10 s (50 k-points) and 14 s (243 k-points) on 4 vCPUs (AMD EPYC).", "Our DFT code, r²SCAN single point with band energies, 4 runs (8 atoms): from 10 s (147 k-points, bands at 4 k-points) to 25 s (100 k-points, bands at 78 k-points) on 4 vCPUs (AMD EPYC), summing to 58 s.", "Our DFT code, HSE06 single point with band energies (8 atoms, 147 k-points, bands at 3 k-points): 2.2 min on 16 vCPUs (AMD EPYC).", "Our DFT code, HSE06 single point (8 atoms, 147 k-points): 69 s on 16 vCPUs (AMD EPYC).", "Our DFT code, r²SCAN DFPT permittivity and Born charges with their ground state (8 atoms, 36 k-points): 4.1 min on 4 vCPUs (AMD EPYC).", "Our DFT code, r²SCAN DFPT Γ-point phonons with their ground state (8 atoms, 36 k-points): 12 min on 4 vCPUs (AMD EPYC).", "pydefect, finite-size charge corrections, 14 runs: 2 to 3 s each on 4 vCPUs (AMD EPYC), summing to 40 s.", "Our DFT code, HSE06 single point of the perfect supercell for the step to the valence-band top (48 atoms, 1 k-point): 16 s on 16 vCPUs (Intel Xeon).", "Our DFT code, HSE06 single point with band edges for the step to the valence-band top (8 atoms, 72 k-points): 11 s on 16 vCPUs (Intel Xeon).", "Its runs, timed or not, include those on the perfect crystal, and the semilocal search for the defect's structures."]}}